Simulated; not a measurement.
{"series": "Reduction of V(V) with 1 × chloride, at a net charge of q, to V(IV), with no proton", "what_changes": "the net charge q, by protons", "about": "These values are gathered from the members' own records, and the series may have further members that aren't given here. A pair of members is compared in the methods that have both. The methods disagree on it if two put it in opposite orders, each by more than any stated margin, and it's otherwise too close to tell if one is within that margin. Signs are counted likewise. A percentage is null where the mean size is within the margin. Agreement between methods doesn't show that they're right.", "quantities": [{"quantity": "standard potential against the hydrogen electrode, in V, with 12 outer waters", "methods_and_checks": ["Single points in def2-TZVPD and SMD water, with any CCSD(T) in a local approximation (DLPNO) and near its basis limit, on B3LYP-D4's structures and vibrations of the lowest forms that a learned potential proposed, at 25 °C. Any CCSD(T) has ωB97M-V's outer waters. All methods share their arrangements, which scatter by about 6 kJ/mol a solute, so small differences between members may be chance. Against 76 potentials that were measured, or follow from measured constants, ωB97M-V's values with 12 outer waters were 0.20 V off on average (34% of their mean size), with a mean error of +0.12. The other methods' average misses were: PBE0-D3(BJ) 0.19, r²SCAN-D4 0.31, CCSD(T) 0.08 (on 12). Between like-charged cases that differ only in the ion or the ligand, the 104 changes were off by 35% of their measured mean size, and 96% of the 83 of 0.2 V or more had the right sign. Within one oxidation state, the 46 changes were off by 14% of their measured mean size, and 100% of the 35 of 0.2 V or more had the right sign. The check of ωB97M-V, whose marks were 0.3 V, 50% and 85%, was passed."], "members": [{"member": "q = +1", "note": "[VOCl(OH)(H₂O)₃]⁺ + e⁻ ⇌ [VOCl(OH)(H₂O)₂] + H₂O.", "ωB97M-V": 1.41, "PBE0-D3(BJ)": 1.42, "r²SCAN-D4": 0.76}, {"member": "q = 0", "note": "[VO₂Cl(H₂O)₃] + e⁻ ⇌ [VOCl(OH)₂(H₂O)]⁻ + H₂O.", "ωB97M-V": 0.94, "PBE0-D3(BJ)": 0.94, "r²SCAN-D4": 0.41}, {"member": "q = −1", "note": "[VO₂Cl(OH)]⁻ + H₂O + e⁻ ⇌ [VOCl(OH)₃]²⁻.", "ωB97M-V": 0.28, "PBE0-D3(BJ)": 0.1, "r²SCAN-D4": -0.39}], "agreement": {"margin": 0.05, "all methods": {"on_each_member's_sign": {"agree": 2, "disagree": 1}, "on_each_pair's_order": {"agree": 3, "disagree": 0}}, "PBE0-D3(BJ) against ωB97M-V": {"on_each_member's_sign": {"agree": 3, "disagree": 0}, "on_each_pair's_order": {"agree": 3, "disagree": 0}, "mean_difference": -0.0567, "mean_absolute_difference_as_percent_of_the_mean_size": 7.2, "mean_absolute_difference_in_changes_between_members_as_percent_of_their_mean_size": 16.8}, "r²SCAN-D4 against ωB97M-V": {"on_each_member's_sign": {"agree": 2, "disagree": 1}, "on_each_pair's_order": {"agree": 3, "disagree": 0}, "mean_difference": -0.617, "mean_absolute_difference_as_percent_of_the_mean_size": 70.3, "mean_absolute_difference_in_changes_between_members_as_percent_of_their_mean_size": 12.4}}}, {"quantity": "standard potential against the hydrogen electrode, in V, with no outer waters", "methods_and_checks": ["Single points in def2-TZVPD and SMD water, with any CCSD(T) in a local approximation (DLPNO) and near its basis limit, on B3LYP-D4's structures and vibrations of the lowest forms that a learned potential proposed, at 25 °C. Each species' form was chosen by ωB97M-V, allowing for outer waters, and so needn't be its lowest without them, or in another method. Against 76 potentials that were measured, or follow from measured constants, ωB97M-V's values with no outer waters were 0.47 V off on average (83% of their mean size), with a mean error of +0.43. The other methods' average misses were: PBE0-D3(BJ) 0.36, r²SCAN-D4 0.27, LC-ωPBE-D3(BJ) 0.44, CCSD(T) 0.29 (on 12). Between like-charged cases that differ only in the ion or the ligand, the 104 changes were off by 29% of their measured mean size, and 99% of the 83 of 0.2 V or more had the right sign. Within one oxidation state, the 46 changes were off by 18% of their measured mean size, and 100% of the 35 of 0.2 V or more had the right sign. The check of ωB97M-V, whose marks were 0.3 V, 50% and 85%, was missed."], "members": [{"member": "q = +1", "note": "[VOCl(OH)(H₂O)₃]⁺ + e⁻ ⇌ [VOCl(OH)(H₂O)₂] + H₂O.", "ωB97M-V": 1.66, "PBE0-D3(BJ)": 1.39, "r²SCAN-D4": 0.83, "LC-ωPBE-D3(BJ)": 1.54}, {"member": "q = 0", "note": "[VO₂Cl(H₂O)₃] + e⁻ ⇌ [VOCl(OH)₂(H₂O)]⁻ + H₂O.", "ωB97M-V": 1.02, "PBE0-D3(BJ)": 0.79, "r²SCAN-D4": 0.27, "LC-ωPBE-D3(BJ)": 0.87}, {"member": "q = −1", "note": "[VO₂Cl(OH)]⁻ + H₂O + e⁻ ⇌ [VOCl(OH)₃]²⁻.", "ωB97M-V": -0.02, "PBE0-D3(BJ)": -0.37, "r²SCAN-D4": -0.76, "LC-ωPBE-D3(BJ)": -0.24}], "agreement": {"margin": 0.05, "all methods": {"on_each_member's_sign": {"agree": 2, "disagree": 0, "too_close_to_tell": 1}, "on_each_pair's_order": {"agree": 3, "disagree": 0}}, "PBE0-D3(BJ) against ωB97M-V": {"on_each_member's_sign": {"agree": 2, "disagree": 0, "too_close_to_tell": 1}, "on_each_pair's_order": {"agree": 3, "disagree": 0}, "mean_difference": -0.283, "mean_absolute_difference_as_percent_of_the_mean_size": 31.5, "mean_absolute_difference_in_changes_between_members_as_percent_of_their_mean_size": 7.1}, "r²SCAN-D4 against ωB97M-V": {"on_each_member's_sign": {"agree": 2, "disagree": 0, "too_close_to_tell": 1}, "on_each_pair's_order": {"agree": 3, "disagree": 0}, "mean_difference": -0.773, "mean_absolute_difference_as_percent_of_the_mean_size": 85.9, "mean_absolute_difference_in_changes_between_members_as_percent_of_their_mean_size": 5.4}, "LC-ωPBE-D3(BJ) against ωB97M-V": {"on_each_member's_sign": {"agree": 2, "disagree": 0, "too_close_to_tell": 1}, "on_each_pair's_order": {"agree": 3, "disagree": 0}, "mean_difference": -0.163, "mean_absolute_difference_as_percent_of_the_mean_size": 18.1, "mean_absolute_difference_in_changes_between_members_as_percent_of_their_mean_size": 6.0}}}]}